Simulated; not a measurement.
{"formula": "LaMgGe", "space_group": "P4/nmm", "property": "optical response and colour of a metal", "method": {"name": "r²SCAN", "program": "dft", "known_error": "In our tests on 21 metals, its reflectance near 633 nm missed the measured one by 4 percentage points in the median, but by 19 to 28 in copper, TiN and AuAl₂, and in an earlier test by 38 in VN."}, "notes": ["The spectrum is that of independent particles, without local fields or spin–orbit coupling. The free electrons' damping isn't calculated, but taken as 0.1 eV. The transitions between bands are smeared by 0.1 eV, and their lifetimes, which would smooth peaks and dips, are left out.", "A reflectance is a flat surface's at normal incidence, and the colour is that of its mirror reflection in daylight. They and ε are means over polarisations. The film is free-standing and has that mean ε, and the sunlight is AM1.5G. The sphere is far smaller than the wavelength, and a value for a range is a mean over photon energy.", "These are the figures of the magnetic order that is given, and can change much with that order. The plasma energy and colour can be far off if the moments are false. r²SCAN misplaces the f levels of La, so the transitions from or to them are unreliable.", "The lowest plasmon is taken as the first energy at which ε₁ rises through zero with an ε₂ under 2, or under 5 if that zero is sharp. The strongest peak of energy loss can lie far higher. Over 8 eV ε₁ often grazes zero, so the plasmon can be many eV wide, and another zero could have counted. Its energy hasn't been tested against measurement.", "The remaining notes are on the crystal's structure and ground state.", "r²SCAN can give a metal moments that are too large, or that the real one lacks, and can choose the wrong order."], "values": {"unscreened_plasma_energy_of_free_electrons_eV": 2.04, "least_unscreened_plasma_energy_over_polarisations_eV": 1.98, "polarisation_of_plasmon_and_onset": "none, as they are those of the mean ε", "lowest_plasmon_eV": 13.21, "interband_onset_eV": null, "reflectance_percent": {"450 nm": 54, "550 nm": 51, "633 nm": 52, "650 nm": 51}, "permittivity_at_633_nm": {"ε1": 17, "ε2": 23}, "interband_ε2": {"0.5 eV": 14, "0.75 eV": 13, "1 eV": 14, "1.25 eV": 14, "1.5 eV": 14, "2 eV": 24, "3 eV": 19, "5 eV": 6.8}, "colour_CIELAB": {"L*": 77, "a*": 2, "b*": -2, "C*": 3}, "sunlight_absorbed_by_an_opaque_piece_percent": 52, "daylight_through_a_10_nm_film_percent": 18, "width_of_hyperbolic_range_eV": 0.0, "absorption_of_a_small_sphere_in_water_um2_per_um3": {"400 to 700 nm": 9.8, "700 to 1350 nm": 3.3}, "mean_interband_ε2_from_800_to_2500_nm": 14}, "structure": {"origin_choice": 2, "cell": {"a": 4.369, "c": 7.806}, "sites": [["La", "2c", 0.25, 0.25, 0.3535], ["Mg", "2a", 0.75, 0.25, 0], ["Ge", "2c", 0.25, 0.25, 0.7749]], "relaxed_in": "r²SCAN", "starting_structure": "a calculated one from the Alexandria database"}, "ground_state": {"method": "r²SCAN", "program": "dft", "energy_above_hull_meV_per_atom": 1, "magnetic_order": "ferromagnetic"}, "notes_on_the_results": {"notes": ["The free electrons' plasma energy is 2.04 eV (2.1 across c and 2.0 along c). The mean ε₁ first rises through zero at 0.38 eV, but with an ε₂ of 22 that is too damped to count as a plasmon. The lowest zero that is sharp, or has little loss, is the plasmon at 13.21 eV.", "Up to 8 eV, the mean ε₂ of the transitions between bands has a local peak of 25 at 2.1 eV. It is already over 1 at 0.3 eV, the lowest energy that is looked at, so no onset is given. A clear window, in which it stays under 1 just above the plasmon, is looked for only where the plasmon lies under 5 eV.", "The absorption of a small sphere of it in water has no strong, clear peak between 0.5 and 5 eV, but rises to 80 μm² per μm³ by 5 eV. The sphere's plasmon needs ε₁ near −3.5 and a small ε₂.", "From 2.75 eV to 3.17 eV, ε₁ is negative for one polarisation and positive for another. But to count as hyperbolic it has to be larger in size than ε₂ in both, and no such range is 0.05 eV wide. Within that stretch it comes nearest at 2.84 eV, where ε is 2.5 + 18i across c and −6.6 + 31i along c."]}, "run_times": {"this_property": ["r²SCAN single point with independent-particle optics (6 atoms, 576 k-points, 104 bands, k·p interpolation between the k-points, spin-polarised): 2.1 min on 4 vCPUs (AMD EPYC)."]}}